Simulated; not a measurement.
{"formula": "Rb2AgHgF6", "space_group": "Fm-3m", "property": "magnetocrystalline anisotropy and orbital moments", "method": {"name": "r²SCAN with spin–orbit coupling, by second variation with a local stand-in for r²SCAN's exchange–correlation kernel in the spins' response", "program": "dft", "known_error": "On 20 ferromagnetic metals in our tests, given their measured structures and orders, it had the measured easy direction for 15 and the anisotropy constant within a factor of two for 10, but another order can reverse its sign."}, "notes": ["These values belong to the calculated collinear order, which may well not be the real one, and another order would have others.", "The finest k-mesh has 864 points, with 192 empty bands and a smearing of 0.1 eV.", "In the calculated order, spins are opposed in half of the Ag–Ag pairs at 6.29 Å and in all at 8.89 Å. The real crystal's pattern can be another.", "The remaining notes are on the crystal's structure and ground state.", "Without a U, r²SCAN can turn an insulating oxide or halide with moments into a metal.", "r²SCAN can give a metal moments that are too large, or that the real one lacks, and can choose the wrong order."], "caution": "The crystal's structure or ground state is in some doubt; see the notes after the results.", "structure": {"cell": {"a": 8.895}, "sites": [["Rb", "8c", 0.25, 0.25, 0.25], ["Ag", "4a", 0, 0, 0], ["Hg", "4b", 0.5, 0.5, 0.5], ["F", "24e", 0.2475, 0, 0]], "relaxed_in": "r²SCAN", "starting_structure": "a calculated one from the Open Quantum Materials Database"}, "values": {"anisotropy_constant_MJ_per_m3": null}, "ground_state": {"method": "r²SCAN", "program": "dft", "energy_above_hull_meV_per_atom": 24, "magnetic_order": "antiferromagnetic"}, "notes_on_the_results": {"notes": ["None of the figures below is given as a value, since it is an oxide or a halide that comes out as a metal, which is often false and then spoils the anisotropy.", "Spin–orbit coupling is added to the collinear state by second variation. In r²SCAN the spin moments within atomic spheres are Ag ±0.37, F ±0.05 μB.", "The easy axis comes out as [1 1 −1]. Spins at right angles to it, along [1 −1 0], cost 0.0077 meV per magnetic atom more, so K = 0.0070 MJ/m³, to within about 0.0014 from the k-points and their smearing. The order has less symmetry than the crystal, and this is for the domain whose spins are reversed by the shortest step along [110] and kept by that along [011].", "Orbital moments within atomic spheres, in second variation, with the spins along [1 1 −1] and then along [1 −1 0], and positive where parallel to the atom's spin: Ag 0.077 and 0.079; F −0.002 and −0.002 μB.", "The remaining notes are on the crystal's structure and ground state.", "The Ag ions lie on a symmetry axis and, by a rough count from the net moment, may have their d level partly filled. Uniform strains that split it led to no clearly lower state, but no run started from a Jahn–Teller distortion that alternates from ion to ion. So r²SCAN could have missed a gap that needs such a distortion, or an order of the orbitals or charges."]}, "run_times": {"this_property": ["r²SCAN single point with force-theorem magnetic anisotropy, 2 runs (20 atoms, 108 k-points, spin-polarised): 42 s and 2.9 min (864-point k-mesh for the non-self-consistent bands) on 16 vCPUs (Intel Xeon).", "pymatgen, Ewald sums of magnetic dipoles: 1 s on 4 vCPUs (AMD EPYC).", "Together these used 57 vCPU-minutes."]}}